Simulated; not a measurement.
{"formula": "KNaMnO2", "space_group": "Cccm", "property": "band gap and magnetic moments under pressure", "method": {"name": "r²SCAN+U (U = 1.7 eV on Mn), from cells of slightly less and more volume with the shape and atoms relaxed, at 0 K", "program": "dft", "known_error": "In our tests of r²SCAN on nine mostly stiff crystals without moments, the gap's dE/d ln V was on average 1.0 eV from the measured one and its dE/dP 7 meV per GPa, though a soft crystal's error per GPa can be many times that, and those tests say nothing of a magnet's slopes."}, "notes": ["The remaining notes are on the crystal's structure and ground state.", "In our tests on oxides of divalent Mn or Ni, the gap in r²SCAN with a U was mostly too narrow, by up to 1.8 eV.", "r²SCAN+U can choose the wrong magnetic order, or give one to a crystal that really has none."], "values": {"gap_slope_with_pressure_meV_per_GPa": 62.0, "gap_slope_with_log_volume_eV": -3.39, "least_direct_gap_slope_with_log_volume_eV": -3.62, "log_moment_slope_with_log_volume": 0.11, "hydrostatic_bulk_modulus_GPa": 54.7}, "structure": {"cell": {"a": 9.294, "b": 9.605, "c": 6.939}, "sites": [["K", "4a", 0, 0, 0.25], ["K", "4e", 0.25, 0.25, 0], ["Na", "8g", 0.3512, 0, 0.25], ["Mn", "8l", 0.1076, 0.7323, 0], ["O", "8h", 0, 0.3019, 0.25], ["O", "8l", 0.2216, 0.9152, 0]], "relaxed_in": "r²SCAN+U (U = 1.7 eV on Mn)", "starting_structure": "a calculated one from the Materials Project"}, "ground_state": {"method": "r²SCAN+U", "program": "dft", "energy_above_hull_meV_per_atom": 0, "band_gap_eV": 1.85, "magnetic_order": "antiferromagnetic"}, "notes_on_the_results": {"notes": ["With 2% less and more volume (steps of 0.02 in ln V), and the shape and atoms relaxed, in the same magnetic order, the pressure changes by +1.15 and −1.04 GPa, which is a bulk modulus of 54.7 GPa. Each 1% of volume changes a by 0.32%, b by 0.59% and c by 0.08%.", "The r²SCAN+U gap changes by +67 meV when squeezed and by −68 meV when stretched, so dE/d ln V is −3.39 eV and dE/dP is 62.0 meV per GPa.", "The least direct gap changes by +73 meV when squeezed and by −72 meV when stretched, so its dE/d ln V is −3.62 eV and its dE/dP is 66.2 meV per GPa.", "The integral of the spin density's size, which is 0.94 μB per atom, changes by −0.23% when squeezed and by +0.22% when stretched, so d ln m/d ln V is 0.11."]}, "run_times": {"this_property": ["r²SCAN+U relaxation in a fixed cell, 8 runs (20 atoms, 128 k-points, spin-polarised): from 27 s (1 step) to 65 s (4 steps) on 16 vCPUs (AMD EPYC), summing to 5.8 min.", "r²SCAN+U single point with band energies, 3 runs (20 atoms, 128 k-points, spin-polarised): from 31 s (bands at 40 k-points) to 37 s (bands at 41 k-points) on 16 vCPUs (AMD EPYC), summing to 1.7 min.", "Together these used 2.0 vCPU-hours."]}}